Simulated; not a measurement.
{"formula": "Cs(C2HO4)(C2H2O4)·2H2O", "space_group": "P-1", "property": "surface energy and band edges", "of": {"face": "(1 0 -1)", "termination": "half a plane of H, with O at 0.79 Å, half a plane of H at 0.94 Å and Cs at 1.08 Å beneath it as cut"}, "method": {"name": "r²SCAN+rVV10 on a slab, with HSE06 for the band edges that are marked so", "program": "dft", "known_error": "In our tests on ten faces, ionisation energies were on average 0.4 eV off in HSE06 and 0.8 in r²SCAN, and up to 1.1 and 1.7 too low (MgO), and seven faces' affinities 0.3 and 0.4 eV off on average, and up to 0.9 and 1.2; the surface energy is untested."}, "notes": ["The cut isn't flat, but goes round some atoms.", "The cut breaks 7.3 Cs–O (3.09 to 3.25 Å) bonds per nm², besides 2.4 H···O (1.85 Å) hydrogen bonds, for the two new faces together.", "The slab is bare and stoichiometric. A learned potential (PET-OMat) chose its cut and starting positions, from which r²SCAN+rVV10 relaxed it, with its middle held. A reconstruction may have been missed.", "The remaining notes are on the crystal's structure and ground state.", "The gap in r²SCAN+rVV10 is typically 20 to 30% too narrow, by our tests."], "caution": "The crystal's structure or ground state is in some doubt; see the notes after the results.", "values": {"surface_energy_J_per_m2": 0.25, "ionisation_energy_eV": 5.75, "electron_affinity_eV": 2.21, "ionisation_energy_hse06_eV": 6.59, "electron_affinity_hse06_eV": 1.72, "gap_at_face_eV": 3.54, "tensile_surface_stress_averaged_over_directions_N_per_m": 0.0, "outer_atoms_move_out_from_slab_middle_A": {"H": 0.15}}, "structure": {"cell": {"a": 5.985, "b": 7.366, "c": 10.593, "alpha": 95.98, "beta": 99.09, "gamma": 92.56}, "sites": [["Cs", "2i", 0.1682, 0.1547, 0.2831], ["H", "2i", 0.0787, 0.3109, 0.9206], ["H", "2i", 0.1483, 0.7943, 0.0673], ["H", "2i", 0.159, 0.6533, 0.2477], ["H", "2i", 0.2469, 0.213, 0.616], ["H", "2i", 0.273, 0.0015, 0.5799], ["H", "2i", 0.3291, 0.575, 0.7696], ["H", "2i", 0.3606, 0.0808, 0.765], ["C", "2i", 0.2577, 0.6825, 0.4342], ["C", "2i", 0.2762, 0.5755, 0.5537], ["C", "2i", 0.4102, 0.994, 0.9391], ["C", "2i", 0.4963, 0.4505, 0.0603], ["O", "2i", 0.0658, 0.7404, 0.1281], ["O", "2i", 0.193, 0.5799, 0.3254], ["O", "2i", 0.228, 0.9094, 0.9324], ["O", "2i", 0.2264, 0.0912, 0.6445], ["O", "2i", 0.2577, 0.4057, 0.5352], ["O", "2i", 0.3019, 0.8475, 0.4451], ["O", "2i", 0.3107, 0.6754, 0.66], ["O", "2i", 0.3295, 0.5026, 0.8512], ["O", "2i", 0.3394, 0.3409, 0.0656], ["O", "2i", 0.4795, 0.0811, 0.851]], "relaxed_in": "r²SCAN+rVV10", "starting_structure": "a measured one from the Crystallography Open Database", "slab": {"atoms": 132, "thickness_A": 16.6, "surface_cell": {"a": 7.37, "b": 11.31, "gamma": 97.0}}}, "ground_state": {"method": "r²SCAN+rVV10", "program": "dft", "energy_above_hull_meV_per_atom": 53, "magnetic_order": "none"}, "notes_on_the_results": {"notes": ["Another cut of this face gives 0.34 J/m².", "The remaining notes are on the crystal's structure and ground state.", "Its volume ends 7% smaller than in the measured structure from which it began."]}, "run_times": {"this_property": ["The learned potential PET-OMat, first guess at the structure, which DFT may not use (44 atoms): 16 s on 4 vCPUs (AMD EPYC).", "The learned potential PET-OMat, screening and relaxations of candidate slabs, 5 runs: from 6 s (at most 128 atoms) to 27 min (at most 200 atoms, 11 faces) on 16 vCPUs, summing to 52 min.", "r²SCAN+rVV10 relaxation in a fixed cell, 9 runs (cell with vacuum): from 56 s (88 atoms, 6 k-points, 10 steps) to 4.0 min (264 atoms, 4 k-points, 8 steps) on 16 vCPUs (Intel Xeon), summing to 17 min.", "r²SCAN+rVV10 single point, 17 runs: from 10 s (44 atoms, 30 k-points) to 2.0 min (132 atoms, 6 k-points, cell with vacuum) on 16 vCPUs, summing to 12 min.", "r²SCAN+rVV10 single point with band energies, 6 runs: from 7 s (44 atoms, 18 k-points, bands at 1 k-point) to 4.0 min (264 atoms, 4 k-points, bands at 14 k-points, cell with vacuum) on 16 vCPUs (Intel Xeon), summing to 9.0 min.", "HSE06 single point with band energies (44 atoms, 12 k-points, bands at 1 k-point): 23 s on 16 vCPUs (Intel Xeon).", "HSE06 single point, 4 runs (cell with vacuum): from 86 s (88 atoms, 4 k-points) to 3.4 min (176 atoms, 2 k-points) on 16 vCPUs (Intel Xeon), summing to 8.4 min.", "Together these used 27 vCPU-hours.", "These runs were for 5 cuts of its faces together."]}}